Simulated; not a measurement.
{"formula": "YZrPt2", "space_group": "Amm2", "property": "relaxed structure and formation energy", "method": {"name": "r²SCAN", "program": "our DFT code", "known_error": "On alloys and other crystals with few anions or none in our tests, it missed measured formation enthalpies by 0.05 eV per atom and volumes by 1.5% on average. Its competing phases and elements may have used any of our builds. Put on one zero, their energies agreed within 0.13 meV per atom in nine of ten, but about one magnetic run in fifty ended in another state."}, "notes": ["A learned potential took the relaxation's first steps, and DFT finished it. No distortion of lower symmetry was looked for, except any that an order of spins or orbitals brings, so the crystal may be unstable against one.", "The values with spin–orbit coupling rest on a further run, with no atom moved. All the others leave it out. In our tests on six compounds, our DFT code and VASP differed by 0.01 eV per atom on average in the coupling's effect on the formation energy.", "The hull is built from a list of measured and predicted phases of these elements, in the same method. Most of those were relaxed by a learned potential and then loosely by DFT, which in a few left the potential's cell as it was.", "In our tests the cohesive energies of 22 transition metals missed by 0.4 eV per atom on average, and a compound carries its elements' errors in proportion.", "The states at the Fermi level are averaged over about 0.1 eV.", "A label such as Pt1 counts that element's sites, in the structure's order.", "The formation energy is relative to hcp Y (ferromagnetic in r²SCAN, unlike the real metal; the moments lower that metal by about 40 meV per Y atom), ω-Zr (lower in r²SCAN than its usual form) and fcc Pt.", "Our list of phases has no other structure of this formula, so none was compared."], "values": {"formation_energy_eV_per_atom": -1.224, "energy_above_hull_meV_per_atom": 55, "cohesive_energy_eV_per_atom": 6.52, "band_gap_eV": 0.0, "states_at_fermi_level_per_eV_per_atom": 0.68, "unenhanced_sommerfeld_coefficient_mJ_per_K2_per_mol_of_atoms": 1.61, "density_g_per_cm3": 11.58, "volume_Å3_per_atom": 20.45, "magnetic_order": "none", "formation_energy_with_spin_orbit_eV_per_atom": -1.205, "band_gap_with_spin_orbit_eV": 0.0, "states_at_fermi_level_with_spin_orbit_per_eV_per_atom": 0.6, "dimensions_of_bonding": 3, "is_polar": true, "nearest_neighbours_Å": {"Y–Pt": 2.79, "Zr–Pt": 2.84}, "neighbours": {"Y": "7 Pt (1 at 2.79, 4 at 2.88 and 2 at 3.02 Å), 2 Y at 3.57 Å and 6 Zr (4 at 3.64 and 2 at 3.66 Å)", "Zr": "7 Pt (1 at 2.84, 4 at 2.87 and 2 at 2.98 Å), 2 Zr at 3.57 Å and 6 Y (4 at 3.64 and 2 at 3.66 Å)", "Pt1": "3 Y (1 at 2.79 and 2 at 3.02 Å), 4 Zr at 2.87 Å and 2 Pt at 2.90 Å", "Pt2": "3 Zr (1 at 2.84 and 2 at 2.98 Å), 4 Y at 2.88 Å and 2 Pt at 2.90 Å"}, "lowest_mixture_of_other_formulas": [{"formula": "YPt", "space_group": "Pnma", "share_of_atoms": 0.5, "formation_energy_eV_per_atom": -1.351, "structure_is_from": "the Materials Project"}, {"formula": "ZrPt", "space_group": "Cmcm", "share_of_atoms": 0.5, "formation_energy_eV_per_atom": -1.207, "structure_is_from": "the Materials Project"}], "energy_above_that_mixture_meV_per_atom": 55}, "structure": {"cell": {"a": 4.38, "b": 3.574, "c": 10.451}, "sites": [["Y", "2a", 0, 0, 0], ["Zr", "2b", 0.5, 0, 0.2801], ["Pt", "2a", 0, 0, 0.7329], ["Pt", "2b", 0.5, 0, 0.5514]], "relaxed_in": "r²SCAN", "before_relaxation": {"source": "a calculated one from the Alexandria database", "space_group": "Amm2", "cell": {"a": 4.447, "b": 3.567, "c": 10.476}, "sites": [["Y", "2a", 0, 0, 0], ["Zr", "2b", 0.5, 0, 0.2805], ["Pt", "2a", 0, 0, 0.7331], ["Pt", "2b", 0.5, 0, 0.553]]}}, "notes_on_the_results": {"notes": ["No lower state came from starting with parallel or opposed spins."]}, "run_times": {"relaxation_and_ground_state": ["The learned potential PET-MAD, first guess at the structure, which DFT may not use (4 atoms): 17 s on 4 vCPUs (Intel Xeon).", "Our DFT code, r²SCAN single point, 11 runs: from 9 s (4 atoms, 120 k-points, spin-polarised) to 58 s (8 atoms, 192 k-points, spin-polarised, light settings) on 4 vCPUs (Intel Xeon), summing to 5.0 min.", "Our DFT code, r²SCAN relaxation (4 atoms, 480 k-points, 6 steps): 20 s on 4 vCPUs (Intel Xeon).", "Our DFT code, r²SCAN relaxation (4 atoms, 2,700 k-points, 6 steps): 46 s on 16 vCPUs (Intel Xeon).", "Our DFT code, r²SCAN single point with band energies (4 atoms, 540 k-points, bands at 446 k-points): 22 s on 4 vCPUs (Intel Xeon).", "Our DFT code, r²SCAN single point with density of states (4 atoms, 1,944 k-points): 37 s on 4 vCPUs (Intel Xeon).", "Our DFT code, r²SCAN+SOC single point with density of states (4 atoms, 1,944 k-points): 40 s on 16 vCPUs (Intel Xeon).", "Together these used 49 vCPU-minutes."]}}